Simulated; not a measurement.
{"formula": "Ba4Gd2Cd3S10", "space_group": "Cmc2_1", "property": "Mössbauer parameters", "of": {"nucleus": "155Gd"}, "method": {"name": "r²SCAN+rVV10", "program": "dft", "known_error": "In our tests its isomer shifts missed 17 measured ones by 0.02 mm/s on average, of a range of 0.7."}, "notes": ["The parameters are for atoms at rest. Velocities are for the γ ray of 86.5 keV. The coupling is eQVzz, for the ground level's tabulated quadrupole moment Q of +1270 mb (Stone, IAEA, INDC(NDS)-0833, 2021). A site's number counts its element's sites in the structure's order.", "The isomer shift is against a source in SmPd₃, from the density at the nucleus by a straight line that is fitted to the measured shifts of 17 sites. Thirteen of those sites are in closely related silicides, and none is in an oxide. In our tests on three metals, Vzz was 0.4 to 1.6 times the measured one.", "Spin–orbit coupling is left out, which can move the gradients at and beside Gd. In our tests it moved some heavy elements' by next to nothing, and Bi's in Bi₂Se₃ by over half.", "The gradients are those of the magnetic state, whose order, uneven filling of the orbitals or slight distortion can give a site a gradient or an asymmetry that the structure's symmetry forbids.", "The remaining notes are on the crystal's structure and ground state.", "The gap in r²SCAN+rVV10 is typically 20 to 30% too narrow, by our tests.", "r²SCAN+rVV10 can choose the wrong magnetic order, or give one to a crystal that really has none."], "caution": "The crystal's structure or ground state is in some doubt; see the notes after the results.", "values": {"sites": {"Gd1": {"isomer_shift_mm_per_s": 0.5, "quadrupole_coupling_mm_per_s": -1.9, "Vzz_1e21_V_per_m2": -4.32, "asymmetry": 0.54, "Vzz_axis": "along a"}, "Gd2": {"isomer_shift_mm_per_s": 0.5, "quadrupole_coupling_mm_per_s": -2.32, "Vzz_1e21_V_per_m2": -5.28, "asymmetry": 0.64, "Vzz_axis": "along a"}}, "mean_isomer_shift_mm_per_s": 0.5}, "structure": {"cell": {"a": 4.17, "b": 17.93, "c": 26.639}, "sites": [["Ba", "4a", 0, 0.0757, 0], ["Ba", "4a", 0, 0.0971, 0.1822], ["Ba", "4a", 0, 0.3369, 0.9538], ["Ba", "4a", 0, 0.3397, 0.2349], ["Gd", "4a", 0, 0.004, 0.3432], ["Gd", "4a", 0, 0.4196, 0.0974], ["Cd", "4a", 0, 0.2813, 0.5748], ["Cd", "4a", 0, 0.3369, 0.8052], ["Cd", "4a", 0, 0.3435, 0.3874], ["S", "4a", 0, 0.076, 0.6653], ["S", "4a", 0, 0.0917, 0.5272], ["S", "4a", 0, 0.1523, 0.8332], ["S", "4a", 0, 0.1578, 0.3617], ["S", "4a", 0, 0.2662, 0.1116], ["S", "4a", 0, 0.2865, 0.7207], ["S", "4a", 0, 0.2926, 0.4752], ["S", "4a", 0, 0.4265, 0.5902], ["S", "4a", 0, 0.4819, 0.7758], ["S", "4a", 0, 0.4888, 0.4145]], "relaxed_in": "r²SCAN+rVV10", "starting_structure": "a calculated one from the Materials Project"}, "ground_state": {"method": "r²SCAN+rVV10", "program": "dft", "energy_above_hull_meV_per_atom": 7, "magnetic_order": "antiferromagnetic", "kind_of_order_is_decided_in_this_method": false}, "notes_on_the_results": {"notes": ["No hyperfine field is given, since in our tests at Eu and Gd its contact part was 3 to 8 times the whole measured field.", "The remaining notes are on the crystal's structure and ground state.", "The magnetic order is undecided, since the lowest states are too close to rank with confidence."]}, "run_times": {"this_property": ["r²SCAN+rVV10 single point with electric field gradients (76 atoms, 24 k-points, spin-polarised): 19 min on 16 vCPUs (AMD EPYC)."]}}